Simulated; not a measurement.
{"formula": "CsH2PO4", "space_group": "P2_1", "property": "Bader charges", "method": {"name": "r²SCAN, with Bader's analysis of the density", "program": "our DFT code", "known_error": "In our tests on over 100 crystals, our DFT code's and VASP's mean charges of an element differed by 0.01 e in the median, and by about 0.3 e at most, in perchlorates, where our DFT code's match a calculation with all the electrons."}, "notes": ["Sites are numbered by element in the order of the structure's list, and are given only where an element's atoms differ by 0.05 e or more.", "A Bader charge is not an oxidation state: in a salt it's usually smaller, and in an alloy it also counts how the atoms share the space.", "Our own script averages the atoms' charges, and gives any maximum of the density on a bond between two like atoms of a non-metal or metalloid to those atoms.", "The remaining notes are on the crystal's structure and ground state.", "The gap in r²SCAN is typically 20 to 30% too narrow, by our tests."], "values": {"mean_charges_e": {"Cs": 0.92, "H": 0.67, "P": 3.87, "O": -1.53}, "charges_of_unlike_sites_e": {"O1": -1.57, "O2": -1.49, "O3": -1.56, "O4": -1.5}, "mean_basin_volumes_Å3": {"Cs": 36.4, "H": 1.2, "P": 2.9, "O": 18.6}}, "structure": {"cell": {"a": 4.917, "b": 6.312, "c": 7.988, "beta": 108.83}, "sites": [["Cs", "2a", 0.0235, 0, 0.2648], ["H", "2a", 0.1771, 0.4931, 0.3542], ["H", "2a", 0.5146, 0.2337, -0.0284], ["P", "2a", 0.4719, 0.9871, 0.7622], ["O", "2a", 0.1515, 0.9944, 0.6761], ["O", "2a", 0.3923, 0.4956, 0.392], ["O", "2a", 0.4135, 0.2964, 0.1211], ["O", "2a", 0.413, 0.6988, 0.1323]], "relaxed_in": "r²SCAN", "starting_structure": "a measured one, of the deuterated compound, from the Crystallography Open Database"}, "ground_state": {"method": "r²SCAN", "program": "our DFT code", "energy_above_hull_meV_per_atom": 0, "magnetic_order": "none"}, "run_times": {"this_property": ["Our DFT code, r²SCAN single point with Bader charges (16 atoms, 162 k-points): 12 s on 16 vCPUs (AMD EPYC)."]}}